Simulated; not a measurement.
{"formula": "NiP2TeO9", "space_group": "Pnma", "property": "magnetic ground state among collinear orders", "method": {"name": "r²SCAN+U (U = 2.4 eV on Ni)", "program": "dft", "known_error": "On oxides and halides with a U in our tests, it told rightly whether a magnet has a net moment or is an antiferromagnet in 158 of 184, missed measured ordered moments by 0.3 μB on average, and gave an order to 10 of 11 that really have none. Its competing phases and elements may have used any of our builds. Put on one zero, their energies agreed within 0.13 meV per atom in nine of ten, but about one magnetic run in fifty ended in another state."}, "notes": ["The moments are spins alone, and a site's is that within a sphere whose radius is about 0.4 of its atom's shortest bond.", "The values with spin–orbit coupling rest on a further run, with no atom moved and the spins started along c. All the others leave it out.", "In our tests on oxides of divalent Mn or Ni, the gap in r²SCAN with a U was mostly too narrow, by up to 1.8 eV."], "caution": "Some of these results are doubtful; see the notes after them.", "structure": {"cell": {"a": 13.841, "b": 6.32, "c": 7.873}, "sites": [["Ni", "4a", 0, 0, 0], ["P", "4c", 0.0544, 0.25, 0.3419], ["P", "4c", 0.1925, 0.25, 0.9244], ["Te", "4c", 0.3797, 0.25, 0.8438], ["O", "4c", 0, 0.25, 0.1774], ["O", "4c", 0.2519, 0.25, 0.7446], ["O", "4c", 0.2931, 0.25, 0.0352], ["O", "4c", 0.4608, 0.25, 0.6615], ["O", "4c", 0.4894, 0.25, -0.0008], ["O", "8d", 0.1239, 0.0593, 0.3591], ["O", "8d", 0.1389, 0.048, 0.9497]], "relaxed_in": "r²SCAN+U (U = 2.4 eV on Ni)", "starting_structure": "a calculated one from the Materials Project"}, "values": {"magnetic_order": "antiferromagnetic", "kind_of_order_is_decided_in_this_method": true, "net_moment_μB_per_formula_unit": 0.0, "site_moments_μB": {"Ni": [1.72, -1.72]}, "with_spin_orbit": {"sizes_of_spin_moments_μB": {"Ni": 1.72}}, "without_it_on_the_same_k_points": {"sizes_of_spin_moments_μB": {"Ni": 1.72}}, "list_of_orders": [{"order": "the ground state's order (spins opposed in all of the Ni–Ni pairs at 3.16 Å, none at 7.87 Å and all at 7.96 Å)", "energy_meV_per_magnetic_atom": -2.3}, {"order": "spins opposed in all of the Ni–Ni pairs at 3.16 Å, none at 7.87 Å and half at 7.96 Å", "energy_meV_per_magnetic_atom": -2.3}, {"order": "spins opposed in all of the Ni–Ni pairs at 3.16 Å, all at 7.87 Å and half at 7.96 Å", "energy_meV_per_magnetic_atom": -2.2}, {"order": "spins opposed in all of the Ni–Ni pairs at 3.16 Å, none at 7.87 Å and none at 7.96 Å", "energy_meV_per_magnetic_atom": -2.2}, {"order": "parallel spins", "energy_meV_per_magnetic_atom": 0}]}, "ground_state": {"method": "r²SCAN+U", "program": "dft", "energy_above_hull_meV_per_atom": 67}, "notes_on_the_results": {"notes": ["By their coarse meshes of k-points, the list's energies can be several meV off.", "Spins are opposed in all of the Ni–Ni pairs at 3.16 Å. The spins form alternating (110) layers, 2.9 Å apart.", "This is the lowest state found from 14 collinear starts. The list's distances and energies, per Ni, are from rougher runs with fewer k-points, on the structure relaxed from parallel spins. With the full k-points, and relaxed only where that promised a gain, this state lies 2.3 meV per Ni below parallel spins. Relaxing this order promised next to no gain, so its structure is the one to which the parallel start relaxed. The list leaves out further states, from −1.2 up."]}}